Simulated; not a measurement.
{"formula": "CaLaAgTe3", "space_group": "P2_1/m", "property": "point defect", "of": {"defect": "Zr on La's site"}, "method": {"name": "HSE06 supercell at one k-point, with the atoms held where r²SCAN+rVV10 left them after a search in PBEsol, and corrected for its size", "program": "VASP 6.6.1, with our DFT code for the band gap and the permittivities, and pydefect 0.10.1 for the correction"}, "notes": ["Charges from +1 to −1 were calculated, in a supercell of 48 atoms whose images lie 11.7 Å apart. There, at one mean-value k-point, away from Γ, VASP relaxed eleven defect structures with PBEsol, and then, with r²SCAN+rVV10, the best at each charge that the defect held. A relaxation stops, often at its first step in the second functional, once it is predicted to gain under 4 meV more in the first or 8 meV in the second, and that gain is counted. One that runs out of steps may have up to 50 meV left. The size correction (after Kumagai and Oba) uses a static permittivity of 12.6 to 17.5 by axis.", "Only the nearest neighbours are listed, so longer bonds may be left out.", "The remaining notes are on the crystal's structure and ground state.", "r²SCAN+rVV10 puts Cu's and Ag's filled d levels too high, so such a compound's gap is typically 0.6 to 1.1 eV too narrow, and can close.", "With spin–orbit coupling a gap in r²SCAN+rVV10 is usually too narrow, so it needn't be nearer the real one than the gap without."], "caution": "Some of these results are doubtful; see the notes after them.", "structure": {"cell": {"a": 8.944, "b": 4.37, "c": 9.805, "beta": 102.97}, "sites": [["Ag", "2e", 0.0803, 0.25, 0.0794], ["Ca", "2e", 0.6685, 0.25, 0.6651], ["La", "2e", 0.1865, 0.25, 0.7419], ["Te", "2e", 0.0867, 0.25, 0.3697], ["Te", "2e", 0.5815, 0.25, 0.3374], ["Te", "2e", 0.7459, 0.25, 0.9963]], "relaxed_in": "r²SCAN+rVV10", "starting_structure": "a calculated one from the Alexandria database"}, "values": {"host_band_gap_eV": 1.25, "stable_charges": [1, 0], "transition_levels": [{"charges": "+1/0", "above_valence_band_eV": 1.03, "below_conduction_band_eV": 0.23}]}, "ground_state": {"method": "r²SCAN+rVV10", "program": "our DFT code", "energy_above_hull_meV_per_atom": 21, "magnetic_order": "none"}, "notes_on_the_results": {"notes": ["VASP then ran HSE06 on four of the defect's structures and on the perfect cell, with the atoms held. Those are the states that were stable in r²SCAN or might become so, with any other spin that lay lowest in PBEsol but that neither of the two could hold, and the hybrid hasn't tested any other charge. The valence-band top is the perfect cell's highest level, moved by r²SCAN's step from its k-point to the true top, and the gap of 1.3 eV is HSE06's by our DFT code. These values leave out spin–orbit coupling, which narrows the ground state's gap by 0.20 eV.", "As the Fermi level rises through the gap, the defect's charge goes from +1 to 0. (+1/0) lies 1.03 eV above the valence-band top and 0.23 eV below the conduction-band bottom. No negative state was found to be stable in the gap (though the crossing (0/−1) lies only 0.33 eV inside the conduction band).", "Counting from the valence-band top, the study from r²SCAN+rVV10's energies, in the same gap, has (+1/0) at 1.03 eV.", "At a charge of +1, it has 7 Te at 2.99 to 3.58 Å and 3 Ag at 3.64 to 3.91 Å, where La had 7 Te at 3.23 to 3.56 Å and 3 Ag at 3.64 to 3.93 Å. At a charge of 0, with one unpaired electron and 87% of the atoms' spin on one Zr, it has 7 Te at 3.05 to 3.57 Å and 3 Ag at 3.65 to 3.93 Å, where La had 7 Te at 3.23 to 3.56 Å and 3 Ag at 3.64 to 3.93 Å.", "Where Zr has a partly filled d or f shell, its levels are less sure, since its structures and spins come from semilocal functionals, and a hybrid too can misplace such a shell. Much of the conduction-band bottom lies on La, whose 4f levels r²SCAN+rVV10 misplaces, so the defect's levels are less sure than usual."], "on_the_method": {"known_error": "Twenty donors' levels were 0.13 eV from measured ones on average, but the eight deeper than 0.1 eV were 0.3 off and the worst 1.2."}}, "run_times": {"this_property": ["Our DFT code, r²SCAN single point, 2 runs (12 atoms): 14 s (24 k-points) and 23 s (100 k-points) on 4 vCPUs (AMD EPYC).", "Our DFT code, r²SCAN single point with band energies, 2 runs (12 atoms, 72 k-points): 11 s (bands at 33 k-points) and 19 s (bands at 124 k-points) on 16 vCPUs (AMD EPYC).", "Our DFT code, r²SCAN single point with band energies, 2 runs (12 atoms): 15 s (48 k-points, bands at 4 k-points) and 20 s (72 k-points, bands at 22 k-points) on 4 vCPUs.", "Our DFT code, HSE06 single point with band energies (12 atoms, 48 k-points, bands at 3 k-points): 2.3 min on 32 vCPUs (Intel Xeon).", "Our DFT code, HSE06 single point (12 atoms, 48 k-points): 97 s on 32 vCPUs (Intel Xeon).", "Our DFT code, r²SCAN DFPT Γ-point phonons, permittivity and Born charges with their ground state (12 atoms, 72 k-points, further k-points of its own for the field's response): 1.9 min on 16 vCPUs (AMD EPYC).", "pydefect, finite-size charge corrections, 20 runs: 1 to 3 s each on 4 vCPUs (AMD EPYC), summing to 45 s.", "Its runs, timed or not, include those on the perfect crystal, and the semilocal search for the defect's structures."]}}